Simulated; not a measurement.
{"formula": "MoCrNiRu", "space_group": "Pmmm", "property": "relaxed structure and formation energy", "method": {"name": "r²SCAN", "program": "dft", "known_error": "On magnetic metals in our tests, it missed measured formation enthalpies by 0.08 eV per atom and volumes by 2% on average. Its competing phases and elements may have used any of our builds. Put on one zero, their energies agreed within 0.13 meV per atom in nine of ten, but about one magnetic run in fifty ended in another state."}, "notes": ["A learned potential took the relaxation's first steps, and DFT finished it. No distortion of lower symmetry was looked for, except any that an order of spins or orbitals brings, so the crystal may be unstable against one.", "The hull is built from a list of measured and predicted phases of these elements, in the same method. Most of those were relaxed by a learned potential and then loosely by DFT, which in a few left the potential's cell as it was.", "In our tests the cohesive energies of 22 transition metals missed by 0.4 eV per atom on average, and a compound carries its elements' errors in proportion.", "The states at the Fermi level are averaged over about 0.1 eV.", "Our list of phases has no other structure of this formula, so none was compared.", "r²SCAN puts the magnetic metals Cr, Fe and Co too low in energy beside many of their compounds, so one that has been made can seem unstable, most of all where that element is among its competing phases. In our tests, the formation energies of CoSb, Co₂P, Zr₂Co, HfCo₂, FeGe, FeSi and Cr₃Si lay about 0.1 to 0.2 eV per atom above measured ones, but those of Pt's alloys with Cr or Fe (CrPt₃, FePt, FePt₃ and Fe₃Pt) lay about as far below.", "r²SCAN can give a metal moments that are too large, or that the real one lacks, and can choose the wrong order."], "structure": {"cell": {"a": 3.784, "b": 3.668, "c": 3.723}, "sites": [["Mo", "1a", 0, 0, 0], ["Cr", "1f", 0.5, 0.5, 0], ["Ni", "1d", 0.5, 0, 0.5], ["Ru", "1g", 0, 0.5, 0.5]], "relaxed_in": "r²SCAN", "before_relaxation": {"source": "a calculated one from the Alexandria database", "space_group": "Pmmm", "cell": {"a": 3.693, "b": 3.743, "c": 3.781}, "sites": [["Mo", "1a", 0, 0, 0], ["Cr", "1f", 0.5, 0.5, 0], ["Ni", "1d", 0.5, 0, 0.5], ["Ru", "1g", 0, 0.5, 0.5]]}}, "values": {"formation_energy_eV_per_atom": 0.074, "energy_above_hull_meV_per_atom": 109, "cohesive_energy_eV_per_atom": 4.94, "band_gap_eV": 0.0, "states_at_fermi_level_per_eV_per_atom": 0.61, "unenhanced_sommerfeld_coefficient_mJ_per_K2_per_mol_of_atoms": 1.43, "density_g_per_cm3": 9.89, "volume_Å3_per_atom": 12.92, "magnetic_order": "antiferromagnetic", "kind_of_order_is_decided_in_this_method": true, "net_moment_μB_per_formula_unit": 0.0, "dimensions_of_bonding": 3, "is_polar": false, "nearest_neighbours_Å": {"Cr–Ni": 2.61, "Mo–Ru": 2.61}, "neighbours": {"Mo": "4 Ru at 2.61 Å, 4 Cr at 2.63 Å and 4 Ni at 2.65 Å [cuboctahedron]", "Cr": "4 Ni at 2.61 Å, 4 Mo at 2.63 Å and 4 Ru at 2.65 Å [cuboctahedron]", "Ni": "4 Cr at 2.61 Å, 4 Ru at 2.63 Å and 4 Mo at 2.65 Å [cuboctahedron]", "Ru": "4 Mo at 2.61 Å, 4 Ni at 2.63 Å and 4 Cr at 2.65 Å [cuboctahedron]"}, "shortest_distances_of_other_pairs_Å": {"Mo–Mo": 3.67, "Cr–Cr": 3.67, "Ni–Ni": 3.67, "Ru–Ru": 3.67}, "lowest_mixture_of_other_formulas": [{"formula": "MoNi3", "space_group": "Pmmn", "share_of_atoms": 0.333, "formation_energy_eV_per_atom": -0.054, "structure_is_from": "the Materials Project"}, {"formula": "MoRu3", "space_group": "P6_3/mmc", "share_of_atoms": 0.333, "formation_energy_eV_per_atom": -0.05, "structure_is_from": "the Materials Project"}, {"formula": "Cr", "share_of_atoms": 0.25}, {"formula": "Mo", "share_of_atoms": 0.083}], "energy_above_that_mixture_meV_per_atom": 109}, "notes_on_the_results": {"notes": ["The formation energy is relative to bcc Mo, antiferromagnetic bcc Cr, ferromagnetic fcc Ni and hcp Ru."]}, "run_times": {"relaxation_and_ground_state": ["The learned potential PET-OMat, first guess at the structure, which DFT may not use (4 atoms): 9 s on 4 vCPUs (AMD EPYC).", "r²SCAN single point, 2 runs (4 atoms, spin-polarised): 15 s (200 k-points) and 24 s (896 k-points, light settings) on 4 vCPUs (AMD EPYC).", "r²SCAN relaxation, 6 runs (spin-polarised): from 12 s (4 atoms, 686 k-points, 8 steps) to 66 s (4 atoms, 4,056 k-points, 5 steps) on 16 vCPUs, summing to 3.0 min.", "r²SCAN single point, 13 runs (light settings): from 8 s (4 atoms, 896 k-points) to 21 s (8 atoms, 448 k-points, spin-polarised) on 4 vCPUs (AMD EPYC), summing to 3.0 min.", "r²SCAN single point, 2 runs (spin-polarised): 14 s (16 atoms, 243 k-points, light settings) and 25 s (8 atoms, 2,025 k-points) on 16 vCPUs (AMD EPYC).", "r²SCAN single point with band energies (8 atoms, 2,025 k-points, bands at 344 k-points, spin-polarised): 35 s on 16 vCPUs (AMD EPYC).", "Together these used 83 vCPU-minutes."]}}